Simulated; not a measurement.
{"formula": "HoPaSi2O8", "space_group": "I-4m2", "property": "refractive index and optical absorption", "method": {"name": "r²SCAN by independent particles, moved to HSE06's gap, without excitons, local fields, phonons or spin–orbit coupling", "program": "our DFT code", "known_error": "We have no test with 4f electrons held in the core, and in our tests on 54 other crystals with direct gaps over 1.2 eV, it missed the refractive index measured below the gap by 3% on average."}, "notes": ["The onsets share the error of HSE06's gap. In our three tests on gaps that end in an empty f level, HSE06 without spin–orbit coupling lay 0 to 1.1 eV above the measured optical gap.", "Coordinates of k are in the reciprocal axes of the conventional cell.", "The remaining notes are on the crystal's structure and ground state.", "Few compounds of Pa have been made, so a missing competing phase is likelier than usual.", "Ho is calculated as trivalent, with its 4f electrons held in the core, so their moment and levels are left out. Its PAW file is pslibrary's, regenerated with an added f projector that was set by agreement with VASP.", "Where empty 5f levels set the gap, that in r²SCAN can be far narrower than a hybrid functional's, and we haven't tested it against measurement.", "With spin–orbit coupling a gap in r²SCAN is usually too narrow, so it needn't be nearer the real one than the gap without.", "The ground state's values with spin–orbit coupling are our DFT code's without it, plus the changes that VASP finds in r²SCAN, since our DFT code can't add it with our PAW files that hold 4f electrons in the core."], "caution": "Some of these results are doubtful; see the notes after them.", "structure": {"cell": {"a": 6.9, "c": 6.152}, "sites": [["Ho", "2a", 0, 0, 0], ["Pa", "2c", 0, 0.5, 0.25], ["Si", "2b", 0, 0, 0.5], ["Si", "2d", 0, 0.5, 0.75], ["O", "8i", 0.1824, 0, 0.6689], ["O", "8i", 0.3217, 0, 0.0764]], "relaxed_in": "r²SCAN", "starting_structure": "a calculated one from the Alexandria database"}, "values": {"refractive_index_at_long_wavelengths": 1.88, "electronic_permittivity": 3.53, "refractive_index_at_589_nm": 1.91, "refractive_index_at_589_nm_by_polarisation": {"across c": 1.89, "along c": 1.96}, "birefringence_at_long_wavelengths": 0.068, "birefringence_at_589_nm": 0.073, "abbe_number": 35, "onset_of_direct_absorption_at_1_per_μm_eV": 4.92, "onset_above_band_gap_eV": 0.04, "onset_of_direct_absorption_at_10_per_μm_eV": 5.07, "direct_absorption_at_589_nm_per_μm": 0, "efficiency_of_an_ideal_solar_cell_0.5_μm_thick_by_direct_absorption_percent": 0.0}, "ground_state": {"method": "r²SCAN", "program": "our DFT code", "energy_above_hull_meV_per_atom": 0, "magnetic_order_without_4f_moments": "none"}, "notes_on_the_results": {"notes": ["Every transition is moved up by 1.43 eV, which makes the least direct gap 4.92 eV, as in HSE06. The band gap in HSE06 is 4.88 eV, and without phonons nothing is absorbed between the two.", "The transition across r²SCAN's least direct gap, at the zone-boundary point k = (0.5, 0, 0.5), is weak: its Kane energy 2|p|²/m is 0.02 eV, as a mean over polarisations (0.03 across c and 0.01 along c). No transition at that point up to 3.0 eV higher has a mean Kane energy of 1 eV.", "The polarisations' onsets lie close together: their spread, from where one reaches 1 per μm to where all do, is 0.03 eV.", "Up to 12 eV, the mean ε₂, smoothed by 0.1 eV, has peaks of 3.8 at 6.0 eV and 5.3 at 11.5 eV.", "If p, d or f levels of Pa form a band edge, spin–orbit coupling mixes them, which can brighten a weak or forbidden transition, though not one that parity forbids. The 4f electrons of Ho are held in the core, so every transition from or to them is missing, and the real crystal can absorb light below these onsets. r²SCAN misplaces the f levels of Pa, so the transitions from or to them are unreliable.", "Spin–orbit coupling, which is left out, narrows the least direct gap by an estimated 0.30 eV, and may move the onsets by as much.", "The remaining notes are on the crystal's structure and ground state.", "The ground state's band edges weren't searched for again with spin–orbit coupling, so its gap with that may be too wide."]}, "run_times": {"this_property": ["Our DFT code, HSE06 single point with band energies (12 atoms, 32 k-points, bands at 3 k-points): 25 s on 16 vCPUs (AMD EPYC).", "Our DFT code, r²SCAN single point with independent-particle optics (12 atoms, 5×5×5 k-mesh, 91 bands, k·p interpolation between the k-points): 64 s on 4 vCPUs (Intel Xeon).", "Our DFT code, r²SCAN single point with independent-particle optics (12 atoms, 5×5×5 k-mesh, 1 k-point for the optics, 36 empty bands): 18 s on 4 vCPUs (Intel Xeon).", "Together these used 12 vCPU-minutes."]}}